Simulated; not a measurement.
{"defect": "interstitial O", "place": "3.2 Å into the amorphous SiO₂ from interface 1, Si(110) under SiO₂", "stack": "SiO₂ on Si(110)", "series": ["interstitial O in a stack of SiO₂ on Si(110), by its depth at interface 1, Si(110) under SiO₂", "interstitial O beside site 209 in a stack of SiO₂ on Si(110), and in stacks of the same bonding, by the channel's share of Ge"], "model": "The clean cell has 231 atoms and is 10.9 × 11.5 Å in the plane. It repeats 19 Å of Si and 12 Å of amorphous SiO₂, with no vacuum. In the plane the Si has r²SCAN's lattice constant (a = 5.444 Å). The film is one small, fully bonded network of about 2.3 g/cm³, which stands in for the glass. The channel's atoms with one, two and three bonds to O number 10, 1 and 0 at interface 1, and 10, 0 and 0 at interface 2. The cell is one of 48 networks that were annealed by switching bonds under a model of springs, with six H atoms on chosen sorts of site. The learned potential PET-MAD relaxed the lowest, and r²SCAN chose among eight for a low energy, a clean gap, a small field in the channel and a usual density. The cell was aged until 47 anneals and pushes with PET-MAD proposed nothing that r²SCAN put 0.01 eV lower. r²SCAN then relaxed its atoms and its period. A real interface has many local structures, and this is only one.", "method": "Plane-wave PAW DFT in our DFT code, with waves that fade out about a cutoff of 510 eV and end at 561, the one k-point (¼, ¼, ¼) and 0.01 eV of Gaussian smearing. The meta-GGA r²SCAN and the screened hybrid HSE06 each relaxed all the atoms, at a fixed lattice. The learned potential PET-MAD, which knows no charge, relaxed 76 starts near this site and proposed 28 forms. Rough neutral single points, and then the relaxed states' orbitals, suggested which charges could be stable with the Fermi level between about -1.6 and 2.7 eV on HSE06's scale below. No charge past ±4 was tried, nor past ±2 in a cell that differs from the clean one only by an O atom or an added H. r²SCAN relaxed the likeliest forms, and some that were built by rule, with the charge +1, 0, −1 or −2. In each charge that it held, it also relaxed any new form among the lowest two that another learned potential found from those forms and 32 or more distortions. That search had two rounds, whose starts and forms are counted together, repeats included. The second had more and other distortions, and handed up to twice as many forms to r²SCAN. In the end, in the model of the images, one Gaussian and its dipole were replaced, unless that gave a lower energy, by three Gaussian charges of either sign, at the defect's centre and 4 Å above and below it, which add up to its own and are fitted to the far atoms' potential. The forms were then ranked again. HSE06 relaxed the lowest of them and further starts, with the charge +1, 0, −1 or −2. Each charge's lowest state was then solved again, in every functional, with a free spin and a search for lower electronic states. A charge counts only if it stays at the defect. Its periodic images are removed by this study's own solution of Komsa and Pasquarello's model, with a Gaussian charge and a fitted dipole between layers of calculated permittivity, lined up at the far atoms. As a check, HSE06 relaxed each state again in a cell of twice the area, without that search. A layer's band edges are calculated apart, in the same functional on a k-mesh, and lined up by the potential at its inner atoms. They are the bulk material's, and lack a thin layer's confinement, though a monolayer's are those of the lone sheet. A crystal's have r²SCAN's shift from spin–orbit coupling, which nothing else has, and a glass's lie in the tails of its bands. No energy has vibrations or temperature.", "known_errors": "Against 10 measured levels of dangling bonds at Si and SiC under SiO₂, HSE06 was 0.58 eV off on average (28% of the gap). That failed our check, as it did no better between like cases than predicting no change. On Si its +1/0 levels were on average 0.31 eV too low (28%), and its 0/−1 levels 0.13 eV too high (12%). On SiC those of a C adatom over a second-layer C, which may not be the measured centre, were 2.01 eV too high (62%). Against 46 measured levels of main-group defects in bulk crystals, placed in the middle of such stacks' channels, HSE06 gave a value for 43, and was 0.13 eV off on average (7% of the gap). That missed our marks, but beat predicting no change between like cases. Against 24 measured levels of transition metals placed likewise, HSE06 was 0.18 eV off on average (13% of the gap). That passed our check. Against 9 measured levels in insulators, which are less surely assigned, HSE06 gave a value for 7, and was 0.54 eV off on average (8% of the insulator's calculated gap), mostly too low. That missed our marks, but beat predicting no change between like cases. Against 36 measured valence offsets at insulators, HSE06 was 0.73 eV off on average (36% of their size), mostly too low. That missed our marks, but beat predicting no change between like cases. HSE06's isotropic hyperfine couplings were a median of 22% from 9 measured ones. That missed our marks, but beat predicting no change between like cases. This stack's HSE06 barrier for holes from Si into amorphous SiO₂, as a mean over its interfaces, is 0.91 eV (20%) under the median of 4 laboratories' measurements. This stack's HSE06 barrier for electrons from the valence edge of Si into amorphous SiO₂, as a mean over its interfaces, is 0.33 eV (8%) under the median of 2 laboratories' measurements. A 4×4 k-mesh moved r²SCAN's formation energies of seven defects by up to 0.03 eV (about 1%) in a stack on Si that is 12 Å wide, and a Si vacancy's by 0.18 eV (about 5%) in one of 11 Å. The search for forms had one round unless the method says two, and it can miss a lower one, above all in a glass. After one round, a harder search put some charge over 0.1 eV lower in r²SCAN in 18 of 70 random defects, by 0.55 eV on average (19% of those formation energies) and up to 1.3. After two, a third round did so in 8 of 50 others, by 0.47 eV on average (23% of those formation energies) and up to 1.0. A state with fewer than two unpaired electrons had our DFT code's light search for lower electronic states, and its standard one lowered none of 180 such states. In 139 defects, VASP's r²SCAN levels on the same structures differed by 0.02 eV on average (0.8% of the first layer's HSE06 gap).", "notes": ["In HSE06's charge −1 and −2 the defect's rebonding has left Si113 short of a bond, about 5 Å away and 1.0 Å into the Si from interface 1, Si(110) under SiO₂. In charge −1 an unpaired electron is centred there. A carrier on such an atom counts as staying at the defect, but the place given doesn't follow it there.", "In HSE06's charge −2 one of the stack's own H atoms has left its bond (O128–H129), which makes another defect. Its energy and levels include that reaction.", "The defect may have further levels in its own layer's wider gap, since a charge whose orbital lies in the bands of Si can't be kept on it here.", "At a level outside the gap of Si, one of the two charges would in time give its carrier to those bands. It stays at the defect here, since this thin cell's gap is wider or its own atoms hold it."], "conventions": "Edges, levels and orbitals count from each functional's own valence edge of Si, where that layer comes nearest to the defect. A formation energy has the Fermi level there, and exchanges atoms with O₂ molecules. Atoms keep their numbers in the clean stack. The near atoms' places count from the defect's centre, with z across the layers. Each is at its periodic image nearest that, so a bond may cross the cell's edge. An IAO charge is an atom's charge in our DFT code's intrinsic atomic orbitals. A distortion includes any shift of whole layers against each other, which so small a cell can exaggerate.", "band_edges_eV": {"HSE06": {"Si": {"valence": 0.0, "conduction": 1.13}, "amorphous SiO₂": {"valence": -3.54, "conduction": 3.94}}, "HISS": {"Si": {"valence": 0.0}, "amorphous SiO₂": {"valence": -4.02, "conduction": 4.52}}, "TASK": {"Si": {"valence": 0.0, "conduction": 1.0}, "amorphous SiO₂": {"valence": -3.3, "conduction": 5.19}}, "r²SCAN": {"Si": {"valence": 0.0, "conduction": 0.76}, "amorphous SiO₂": {"valence": -2.95, "conduction": 3.41}}, "G₀W₀ from HSE06, in the bulk crystal, on HSE06's scale, with no like correction to the defect's levels": {"known_error": "G₀W₀'s edges aren't shown to be better than the hybrids'.", "Si": {"valence": -0.55, "conduction": 0.86}}}, "charge_transition_levels": [{"charges": "0/−1", "against Si": {"over the conduction edge": ["HSE06", "HISS", "TASK", "r²SCAN"]}, "in_HSE06": {"both_charges_can_be_the_lowest": false, "mass_weighted_distortion_angstrom_root_u": 9.7, "note": "The two charges differ in their bonds, so the distortion and any relaxation energy include that rebonding, which may have a barrier.", "from the edges of Si, eV": {"under_conduction": -0.71}, "from the edges of amorphous SiO₂, eV": {"over_valence": 5.37, "under_conduction": 2.1}, "at the fixed atoms of charge −1": {"vertical_level_eV": 0.37, "relaxation_energy_eV": 1.47}, "eV in a cell of twice the area": 1.78}}, {"charges": "0/−2", "against Si": {"over the conduction edge": ["HSE06", "HISS", "TASK", "r²SCAN"]}, "in_HSE06": {"both_charges_can_be_the_lowest": true, "mass_weighted_distortion_angstrom_root_u": 10.9, "note": "The two charges differ in their bonds, so the distortion and any relaxation energy include that rebonding, which may have a barrier.", "from the edges of Si, eV": {"under_conduction": -0.58}, "from the edges of amorphous SiO₂, eV": {"over_valence": 5.24, "under_conduction": 2.23}, "eV in a cell of twice the area": 1.67}}, {"charges": "−1/−2", "eV": {"HSE06": 1.57, "HISS": 1.87, "TASK": 1.34, "r²SCAN": 1.32}, "against Si": {"over the conduction edge": ["HSE06", "HISS", "TASK", "r²SCAN"]}, "in_HSE06": {"both_charges_can_be_the_lowest": false, "mass_weighted_distortion_angstrom_root_u": 3.7, "note": "The two charges differ in their bonds, so the distortion and any relaxation energy include that rebonding, which may have a barrier.", "from the edges of Si, eV": {"over_valence": 1.57, "under_conduction": -0.45}, "from the edges of amorphous SiO₂, eV": {"over_valence": 5.11, "under_conduction": 2.36}, "eV in a cell of twice the area": 1.56}}], "U = E(q+1) + E(q−1) − 2E(q), in eV, by q": {"−1": {"HISS": -0.2, "TASK": -0.06}}, "charge_states": [{"charge": "0", "formation_energy_eV": {"HSE06": -2.14, "HISS": -2.31, "r²SCAN": -2.42}, "in_HSE06": {"net_spin_moment_mu_B": 0, "atoms": [{"atom": "O232", "bonds_angstrom": {"Si122": 1.559, "Si130": 1.755}, "bond_angles_degrees": [147.6], "iao_charge": -0.89}, {"atom": "Si113", "bonds_angstrom": {"H123": 1.65, "Si117": 2.343, "Si118": 2.356, "Si105": 2.425}, "bond_angles_degrees": [88.5, 95.5, 107.6, 110.8, 126.2, 128.7], "iao_charge": 0.15, "iao_charge_in_the_clean_stack": -0.22}, {"atom": "Si122", "bonds_angstrom": {"O232": 1.559, "O228": 1.588, "O189": 1.588, "H123": 1.619}, "bond_angles_degrees": [95.2, 97.1, 112.8, 113.8, 115.4, 118.5], "iao_charge": 1.75, "iao_charge_in_the_clean_stack": 1.2}], "new_bonds_angstrom": {"Si113–H123": 1.65, "Si122–O232": 1.56, "Si130–O232": 1.75}, "broken_bonds_angstrom": {"Si113–Si122": 3.21}, "largest_move_of_a_host_atom_angstrom": {"within 5 Å": 1.59, "beyond": 0.36}, "near_atoms_angstrom": {"O232": [0.0, 0.0, 0.0], "Si122": [1.06, -0.23, -1.12], "Si130": [-1.42, -0.59, 0.84], "O163": [-1.7, 1.03, 1.26], "O202": [-0.87, -2.16, 0.53], "H129": [1.09, 1.77], "O228": [1.93, 1.06, -1.46], "H123": [-0.35, -2.59], "O189": [1.85, -1.61, -1.14], "O175": [-2.68, -0.68, -0.29], "O224": [-1.78, -1.04, 2.47], "O128": [1.54, 2.55], "O193": [-1.66, 2.04, -2.73], "Si139": [-2.93, 1.58, 2.1], "Si159": [-1.53, -3.59, 0.61], "Si154": [2.52, 2.53, -1.78], "Si142": [-3.86, 0.07, -1.05], "Si113": [-0.17, -4.23], "Si118": [-0.84, 1.91, -4.13], "Si117": [-0.77, -2.28, -4.31], "Si105": [2.01, -0.14, -5.9]}}, "change of HSE06's formation energy in a cell of twice the area, eV": 0.03, "higher_forms_without_the_electronic_search": {"r²SCAN": [{"eV_higher": 4.25, "net_spin_moment_mu_B": 0, "new_bonds_angstrom": {"Si158–O232": 1.66, "O209–O232": 1.47}, "broken_bonds_angstrom": {"Si158–O209": 2.5}}, {"eV_higher": 4.4, "net_spin_moment_mu_B": 0, "new_bonds_angstrom": {"Si131–O232": 1.67, "O178–O232": 1.47}, "broken_bonds_angstrom": {"Si131–O178": 2.48}}, {"eV_higher": 4.72, "net_spin_moment_mu_B": 0, "new_bonds_angstrom": {"Si136–O232": 1.61, "Si158–O232": 1.62, "O182–O209": 1.47}, "broken_bonds_angstrom": {"Si136–O182": 2.38, "Si158–O209": 3.97}}, {"eV_higher": 5.3, "net_spin_moment_mu_B": 0, "new_bonds_angstrom": {"Si131–O232": 1.88}}]}}, {"charge": "−1", "in_HSE06": {"net_spin_moment_mu_B": 1, "atoms": [{"atom": "O232", "bonds_angstrom": {"H129": 1.358, "Si122": 1.547}, "bond_angles_degrees": [142.1], "iao_charge": -0.96}, {"atom": "Si113", "bonds_angstrom": {"Si117": 2.331, "Si118": 2.343, "Si105": 2.353}, "bond_angles_degrees": [106.6, 110.7, 119.7], "iao_charge_in_the_clean_stack": -0.22}, {"atom": "Si122", "bonds_angstrom": {"H123": 1.487, "O232": 1.547, "O189": 1.657, "O228": 1.666}, "bond_angles_degrees": [101.7, 102.4, 105.3, 114.9, 115.0, 115.9], "iao_charge": 1.52, "iao_charge_in_the_clean_stack": 1.2}], "new_bonds_angstrom": {"Si122–O232": 1.55, "H129–O232": 1.36}, "broken_bonds_angstrom": {"Si113–Si122": 3.44}, "largest_move_of_a_host_atom_angstrom": {"within 5 Å": 1.04, "beyond": 0.13}, "hirshfeld_spins": {"Si113": 0.52}, "hyperfine_couplings_MHz": [{"atom": "Si113", "isotope": "Si-29", "isotropic": -314.9, "principal_values": [-453.1, -246.3, -245.1]}, {"atom": "Si95", "isotope": "Si-29", "isotropic": -46.9, "principal_values": [-55.7, -43.3, -41.8]}, {"atom": "Si106", "isotope": "Si-29", "isotropic": -39.2, "principal_values": [-48.5, -35.3, -34.0]}, {"atom": "Si117", "isotope": "Si-29", "isotropic": 12.4, "principal_values": [6.1, 15.2, 16.1]}], "localised_orbitals": [{"eV": -1.15, "spin": "down", "filling": 1.0, "share_on_the_near_atoms": 0.38}, {"eV": -1.09, "spin": "up", "filling": 1.0}, {"eV": -1.04, "spin": "down", "filling": 1.0, "share_on_the_near_atoms": 0.55, "largest_shares": {"O232": 0.37}}, {"eV": 0.43, "spin": "up", "filling": 1.0, "share_on_the_near_atoms": 0.6}], "included_correction_for_periodic_images_eV": 0.15, "near_atoms_angstrom": {"Si122": [1.05, -0.13, -0.81], "O232": [1.14, 0.03, 0.73], "H123": [-0.32, -1.38], "O163": [-1.7, 0.76, 1.3], "O202": [-0.96, -2.04, 0.65], "H129": [1.36, 0.95, 1.7], "Si130": [-1.95, -0.84, 1.12], "O228": [1.73, 1.12, -1.68], "O189": [1.75], "O175": [-3.07, -0.9, -0.08], "O128": [1.6, 1.65, 2.48], "O224": [-2.25, 2.68], "O193": [-1.59, 2.01, -2.78], "Si139": [-2.9, 1.55], "Si159": [-1.47, -3.57, 0.59], "Si154": [2.48, 2.52, -1.81], "Si142": [-3.99, 0.05, -1.01], "Si113": [0.53, -0.14, -4.2], "Si118": [-0.68, 1.87, -4.14], "Si117": [-0.61, -2.17, -4.29], "Si105": [2.03, -0.14, -6.01]}}, "change of HSE06's formation energy in a cell of twice the area, eV": -0.03}, {"charge": "−2", "in_HSE06": {"net_spin_moment_mu_B": 0, "atoms": [{"atom": "O232", "bonds_angstrom": {"H129": 1.046, "Si122": 1.579}, "bond_angles_degrees": [129.7], "iao_charge": -0.89}, {"atom": "Si113", "bonds_angstrom": {"Si117": 2.335, "Si105": 2.337, "Si118": 2.354}, "bond_angles_degrees": [101.1, 104.5, 110.1], "iao_charge": -0.34, "iao_charge_in_the_clean_stack": -0.22}, {"atom": "Si122", "bonds_angstrom": {"H123": 1.474, "O232": 1.579, "O228": 1.634, "O189": 1.638}, "bond_angles_degrees": [105.1, 106.2, 108.8, 110.1, 113.0, 113.4], "iao_charge": 1.56, "iao_charge_in_the_clean_stack": 1.2}, {"atom": "O128", "bonds_angstrom": {"Si140": 1.55}, "iao_charge": -1.0, "iao_charge_in_the_clean_stack": -0.86}, {"atom": "H129", "bonds_angstrom": {"O232": 1.046}, "iao_charge": 0.38, "iao_charge_in_the_clean_stack": 0.42}], "new_bonds_angstrom": {"Si122–O232": 1.58, "H129–O232": 1.05}, "broken_bonds_angstrom": {"Si113–Si122": 3.37, "O128–H129": 1.43}, "largest_move_of_a_host_atom_angstrom": {"within 5 Å": 1.18, "beyond": 0.12}, "included_correction_for_periodic_images_eV": 0.54, "near_atoms_angstrom": {"H123": [-0.17, -1.18], "Si122": [1.13, -0.18, -0.67], "O232": [1.21, -0.15], "H129": [1.33, 0.67, 1.55], "O163": [-1.7, 0.74, 1.3], "O202": [-0.98, -2.02, 0.65], "Si130": [-1.99, -0.85, 1.12], "O228": [1.85, 1.11], "O189": [1.81, -1.56, -1.21], "O175": [-3.12, -0.07], "O128": [1.57, 1.7, 2.51], "O224": [-2.28, -1.28, 2.69], "O193": [-1.59, 1.95, -2.8], "Si139": [-2.88, 1.57, 2.06], "Si159": [-1.45, -3.56, 0.57], "Si154": [2.49, 2.51, -1.75], "Si113": [0.7, -0.16, -4.01], "Si142": [-4.02, -1.01], "Si140": [3.06, 2.11, 2.65], "Si118": [-0.66, 1.75, -4.17], "Si117": [-0.59, -2.09, -4.31], "Si105": [1.95, -0.15, -5.99]}}, "change of HSE06's formation energy in a cell of twice the area, eV": -0.03}], "to_add_to_HSE06's_formation_energies_eV": {"with O from amorphous SiO₂ that is in equilibrium with the element Si": 4.29}, "charges_tried_and_not_held": {"HSE06": {"+1": "a hole lay in the stack's own filled states, wholly or in part"}, "r²SCAN": {"+1": "a hole lay in the stack's own filled states, wholly or in part"}}, "agreement_of_the_functionals": {"formation_energies_of_one_sign": "3 of 3"}, "run_times": ["r²SCAN relaxation in our DFT code, 16 runs (231 to 232 atoms): 48 to 1,093 s each on 16 vCPUs (AMD EPYC, AMD EPYC 9755, Intel Xeon, Intel Xeon 6975P-C).", "search of the defect's forms with the learned potential PET-MAD, 2 runs (232 atoms): 375 to 428 s each on 16 vCPUs (AMD EPYC).", "r²SCAN single point with a search for lower states in our DFT code, 5 runs (231 to 232 atoms): 91 to 289 s each on 16 vCPUs (AMD EPYC, AMD EPYC 9755, Intel Xeon).", "r²SCAN rough single points on the proposed forms in our DFT code, 8 runs (232 atoms): 27 to 202 s each on 16 vCPUs (AMD EPYC, Intel Xeon, Intel Xeon 6975P-C).", "relaxations with a learned potential, and not DFT, 4 runs (232 atoms): 7 to 15 s each on one shared H100.", "HSE06 relaxation in our DFT code, 5 runs (231 to 232 atoms): 241 to 744 s each on 16 vCPUs (AMD EPYC, Intel Xeon).", "HSE06 single point with a search for lower states in our DFT code (231 atoms): 36 s on one H100.", "HSE06 single point with a search for lower states in our DFT code, 4 runs (232 atoms): 490 to 957 s each on 32 vCPUs (AMD EPYC, Intel Xeon).", "HISS single point with a search for lower states in our DFT code, 3 runs (232 atoms): 527 to 571 s each on 32 vCPUs (AMD EPYC, Intel Xeon).", "HISS single point with a search for lower states in our DFT code (231 atoms): 59 s on one H100.", "TASK single point with a search for lower states in our DFT code, 4 runs (231 to 232 atoms): 85 to 326 s each on 16 vCPUs (AMD EPYC, AMD EPYC 9755, Intel Xeon).", "HSE06 relaxation in our DFT code (462 atoms): 34 s on one H200.", "HSE06 relaxation in our DFT code, 2 runs (463 atoms): 882 to 904 s each on 32 vCPUs (AMD EPYC).", "HSE06 relaxation in our DFT code (463 atoms): 62 s on one H100."]}